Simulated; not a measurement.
{"formula": "Mn0.25Fe0.75Sn2", "space_group": "I4/mcm", "property": "random alloy", "of": {"alloy": "Mn1-xFexSn2", "x": 0.75}, "method": {"name": "r²SCAN on a special quasirandom cell of 48 atoms, at 0 K and without the entropy of mixing", "program": "The DFT code, and icet 4.0 for the arrangement", "known_error": "We have no test on such alloys, and in our tests on eight alloys of two metals, the mixing energy missed the measured or fitted one by 17 meV per atom on average, and by 48 in Cu–Au."}, "notes": ["In our tests on small cells of metals, the k-points left errors of up to 4 meV per atom in the mixing energy. That couldn't be checked here, and the error may be larger.", "In our tests on metals, r²SCAN made strong magnets' moments 14% too large on average, and gave moments to many that have no magnetic order, which can also shift a mixing energy.", "The cell holds only 4 Mn atoms, so it is a rough stand-in for a random alloy.", "The distances are means over each shared site's 10 nearest atoms.", "r²SCAN puts the magnetic metals Cr, Fe and Co too low in energy beside many of their compounds, so one that has been made can seem unstable, most of all where that element is among its competing phases. In our tests, the formation energies of CoSb, Co₂P, Zr₂Co, HfCo₂, FeGe, FeSi and Cr₃Si lay about 0.1 to 0.2 eV per atom above measured ones, but those of Pt's alloys with Cr or Fe (CrPt₃, FePt, FePt₃ and Fe₃Pt) lay about as far below. r²SCAN puts grey tin, the reference for Sn, about 0.1 eV per atom too far below white tin, the metal (against the real difference in Mehl et al., arXiv:2010.07168). So a metal's formation energy can be about 0.1 eV too high for each Sn atom, as our fit to measured intermetallics also finds, with a wide scatter. That changes its energy above the hull only where elemental Sn is a competing phase."], "structure": {"cell": {"a": 6.622, "c": 5.341}, "sites": [[{"Mn": 0.25, "Fe": 0.75}, "4a", 0, 0, 0.25], ["Sn", "8h", 0.1614, 0.6614, 0]], "relaxed_in": "r²SCAN", "starting_structure": "one between the relaxed MnSn2 and FeSn2, both begun in the structure of MnSn2, which is a measured one from the Crystallography Open Database"}, "values": {"mixing_energy_meV_per_atom": 7.9, "interaction_parameter_eV_per_shared_site": 0.126, "formation_energy_eV_per_atom": 0.105, "net_spin_moment_μB_per_atom": 0.0, "mean_sizes_of_spin_moments_in_atomic_spheres_μB": {"Fe": 2.49, "Mn": 3.31}, "density_g_per_cm3": 8.31, "volume_Å3_per_atom": 19.52, "volume_above_vegards_law_percent": -0.8, "mean_nearest_neighbour_distances_Å": {"Mn–Mn": 2.74, "Mn–Fe": 2.7, "Mn–Sn": 2.84, "Fe–Fe": 2.65, "Fe–Sn": 2.81}}, "ground_state": {"method": "r²SCAN", "program": "dft", "energy_above_hull_meV_per_atom": 114}, "notes_on_the_results": {"notes": ["Among measured and predicted phases the hull is of Sn, Fe and Mn3Sn2 (Pnma), and lies 106 meV per atom below the end members in this structure, from which the mixing energy is taken.", "The cell's spins were started in the antiferromagnetic order that was found for FeSn2. No other start was tried, so a lower state may exist, and a real alloy's spins may be disordered. The mixing energy is taken from each end member's own lowest state, which for MnSn2 is antiferromagnetic.", "The structure is the supercell's average, in MnSn2's symmetry, and the atoms lie up to 0.04 Å from its sites. A learned potential took the relaxation's first steps, and DFT finished it.", "The formation energy is relative to ferromagnetic bcc Fe, antiferromagnetic δ-Mn (lower in r²SCAN than its usual form) and grey Sn."]}, "run_times": {"this_property": ["r²SCAN single point, 11 runs (spin-polarised): from 10 s (6 atoms, 7×7×7 k-mesh, light settings) to 30 s (12 atoms, 160 k-points, light settings) on 4 vCPUs (Intel Xeon), summing to 3.6 min.", "r²SCAN single point, 6 runs (spin-polarised): from 7 s (12 atoms, 180 k-points, light settings) to 18 s (12 atoms, 384 k-points) on 16 vCPUs, summing to 65 s.", "r²SCAN relaxation, 7 runs (spin-polarised): from 7 s (6 atoms, 7×7×7 k-mesh, 7 steps) to 25 s (24 atoms, 192 k-points, 5 steps) on 16 vCPUs (AMD EPYC), summing to 85 s.", "r²SCAN single point with band energies (24 atoms, 192 k-points, bands at 66 k-points, spin-polarised): 33 s on 16 vCPUs (AMD EPYC).", "r²SCAN single point with density of states (24 atoms, 75 k-points, 600-point k-mesh for the density of states, spin-polarised): 40 s on 16 vCPUs (Intel Xeon).", "r²SCAN+SOC single point with density of states (24 atoms, 75 k-points, 600-point k-mesh for the density of states): 13 min on 16 vCPUs (AMD EPYC).", "The learned potential PET-OMat, first guess at the structure, which DFT may not use (6 atoms): 8 s on 4 vCPUs (Intel Xeon).", "r²SCAN single point, 8 runs: from 6 s (6 atoms, 360 k-points, light settings) to 17 s (6 atoms, 768 k-points, spin-polarised) on 4 vCPUs (AMD EPYC), summing to 91 s.", "r²SCAN single point, 9 runs (spin-polarised): from 7 s (12 atoms, 180 k-points, light settings) to 6.0 min (48 atoms, 5×5×5 k-mesh) on 16 vCPUs (AMD EPYC), summing to 7.4 min.", "r²SCAN relaxation, 5 runs (spin-polarised): from 6 s (6 atoms, 7×7×7 k-mesh, 5 steps) to 5.4 min (48 atoms, 4×4×4 k-mesh, 6 steps) on 16 vCPUs, summing to 7.1 min.", "r²SCAN single point with band energies (12 atoms, 384 k-points, bands at 118 k-points, spin-polarised): 20 s on 16 vCPUs (AMD EPYC).", "The learned potential PET-OMat, relaxations of the shaken end members, with the choice of their supercell (48 atoms): 23 s on 4 vCPUs (AMD EPYC).", "icet and the learned potential PET-OMat, search for a special quasirandom structure, and its relaxation to start DFT from (48 atoms): 18 s on 4 vCPUs (AMD EPYC).", "Together these used 8.8 vCPU-hours.", "Of these, the runs added for a random alloy's supercell (methods run: r²SCAN, a learned potential) used 5.2 vCPU-hours.", "A calculation may also rest on runs that weren't added for it.", "Its runs, timed or not, include those on its pure end members."]}}